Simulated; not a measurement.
{"formula": "Y3GaS", "space_group": "Cmcm", "property": "electric field gradients and quadrupole couplings", "method": {"name": "r²SCAN+rVV10", "program": "dft", "known_error": "In our tests on 74 crystals, none a known magnet or with a U, 83 quadrupole couplings lay typically 10% from the measured ones, but small ones can be far off, and in four salts with nearly degenerate d orbitals Fe's Mössbauer splittings were mostly 1.6 to 3 times too large."}, "notes": ["The gradients are for atoms at rest. Vzz is the tensor's principal value of largest size. A coupling is the size of eQVzz/h, for the isotope's tabulated quadrupole moment Q (Stone, IAEA, INDC(NDS)-0833, 2021). A site's number counts its element's sites in the structure's order.", "The gradients are those of the magnetic state, whose order, uneven filling of the orbitals or slight distortion can give a site a gradient or an asymmetry that the structure's symmetry forbids. Where it makes a site's atoms differ, the largest is given. An NQR line leaves out the hyperfine field of that order, which would split it."], "caution": "Some of these results are doubtful; see the notes after them.", "structure": {"cell": {"a": 3.901, "b": 12.74, "c": 9.992}, "sites": [["Y", "4c", 0, 0.0711, 0.25], ["Y", "8f", 0, 0.3589, 0.0641], ["Ga", "4c", 0, 0.7467, 0.25], ["S", "4a", 0, 0, 0]], "relaxed_in": "r²SCAN+rVV10", "starting_structure": "a guess, made by putting other elements into another crystal's structure, and relaxing or resizing it with learned potentials"}, "values": {"sites": {"Y1": {"Vzz_1e21_V_per_m2": 3.34, "asymmetry": 0.23}, "Y2": {"Vzz_1e21_V_per_m2": -2.72, "asymmetry": 0.81}, "Ga": {"Vzz_1e21_V_per_m2": 3.45, "asymmetry": 0.23, "Vzz_axis": "along a", "isotope": "69Ga", "quadrupole_coupling_size_MHz": 14.3, "highest_NQR_line_MHz": 7.2}, "S": {"Vzz_1e21_V_per_m2": -1.78, "asymmetry": 0.65, "isotope": "33S", "quadrupole_coupling_size_MHz": 2.98, "highest_NQR_line_MHz": 1.59}}}, "ground_state": {"method": "r²SCAN+rVV10", "program": "dft", "energy_above_hull_meV_per_atom": 9, "magnetic_order": "ferromagnetic"}, "notes_on_the_results": {"notes": ["By Löwdin's projections, Ga's p orbital along the axis of Vzz holds 0.81 electrons, and the two across it 0.97 each on average. These counts move charge from anions to cations, so they compare only between sites with like neighbours, and to about 0.03 electron. In our tests an imbalance of under 0.2 electron followed the gradient poorly.", "At Y1, Y2 and S, a coarser mesh of k-points may change the gradient by up to a quarter, or by 0.04 × 10²¹ V/m² where it is small.", "Where the asymmetry is near 1, Vzz's sign and axis say little.", "The remaining notes are on the crystal's structure and ground state.", "DFT often gives a metal weak moments that the real one lacks, so this one's may not be real."]}, "run_times": {"this_property": ["r²SCAN+rVV10 single point with electric field gradients, 2 runs (10 atoms, spin-polarised): 62 s (800 k-points) and 2.7 min (1,800 k-points) on 16 vCPUs (AMD EPYC).", "r²SCAN+rVV10 single point (10 atoms, 432 k-points, spin-polarised): 68 s on 16 vCPUs (AMD EPYC).", "Together these used 78 vCPU-minutes."]}}